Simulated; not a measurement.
{"formula": "BiAsS3", "space_group": "Pnma", "property": "Seebeck coefficient against doping and temperature", "of": {"carriers": "electrons"}, "method": {"name": "Boltzmann equation at a constant relaxation time, on HSE06's bands with spin–orbit coupling, as our own script fitted them to its levels and r²SCAN's", "program": "The DFT code and BoltzTraP2 26.3.1", "known_error": "In our tests on 16 doped crystals with gaps under 1 eV in r²SCAN, it missed 66 measured coefficients by 20 μV/K in the median, and nine in ten by under 70. Our checks add no k-points between the lines that a note describes, so a value can occasionally be off by several times what they show, above all where many bands cross near an edge, as in a supercell."}, "notes": ["Each mass is that of one parabolic band with as many electrons and the same conductivity or Seebeck coefficient.", "The values without an axis are for grains of all orientations side by side.", "While one sign of carrier conducts, the coefficient depends on how the relaxation time changes with energy, and not on its length. The second set of values has scattering in proportion to the density of states, which in doped crystals missed measurements by more, nearly always falling short, and sometimes had the wrong sign.", "The highest power factor is sought among the dopings of 10¹⁷ to 10²¹ per cm³ that give the coefficient the carriers' own sign, and leave the Fermi level within 0.5 eV of the gap.", "Doping only moves the Fermi level in the static crystal's bands, which is crude at 10²¹ per cm³. Phonon drag and polarons are left out, and whether the crystal can be so doped or so heated isn't calculated.", "The remaining notes are on the crystal's structure and ground state.", "With spin–orbit coupling a gap in r²SCAN+rVV10 is usually too narrow, so it needn't be nearer the real one than the gap without."], "caution": "The crystal's structure or ground state is in some doubt; see the notes after the results.", "structure": {"cell": {"a": 9.406, "b": 3.783, "c": 13.197}, "sites": [["Bi", "4c", 0.0041, 0.25, 0.1391], ["As", "4c", 0.1549, 0.25, 0.5696], ["S", "4c", 0.1611, 0.25, 0.973], ["S", "4c", 0.3028, 0.25, 0.7099], ["S", "4c", 0.4859, 0.25, 0.1263]], "relaxed_in": "r²SCAN+rVV10", "starting_structure": "a calculated one from the Alexandria database"}, "values": {"net_doping_per_cm3": [1e+18, 1e+19, 1e+20, 1e+21], "seebeck_coefficient_microvolt_per_K": {"300 K": [-462, -270, -107, -22], "600 K": [-558, -361, -175, -51], "900 K": [-614, -420, -228, -82]}, "seebeck_coefficient_with_scattering_by_density_of_states_microvolt_per_K": {"300 K": [-395, -205, -55, 22], "600 K": [-489, -293, -111, 22], "900 K": [-546, -349, -158, 0]}, "seebeck_coefficient_by_axis_microvolt_per_K": {"a": {"300 K": [-456, -264, -93, -43], "600 K": [-539, -342, -152, -63], "900 K": [-592, -400, -209, -84]}, "b": {"300 K": [-466, -273, -110, -14], "600 K": [-563, -366, -179, -40], "900 K": [-616, -420, -228, -70]}, "c": {"300 K": [-430, -239, -108, -89], "600 K": [-563, -368, -200, -148], "900 K": [-648, -474, -293, -173]}}, "conductivity_over_relaxation_time_1e18_per_ohm_m_s": {"300 K": [0.084, 0.83, 7.5, 31], "600 K": [0.068, 0.67, 6.0, 29], "900 K": [0.051, 0.5, 4.6, 26]}, "conductivity_over_relaxation_time_by_axis_1e18_per_ohm_m_s": {"a": {"300 K": [0.056, 0.55, 4.7, 11], "600 K": [0.04, 0.4, 3.4, 12], "900 K": [0.028, 0.27, 2.4, 11]}, "b": {"300 K": [0.18, 1.8, 17, 78], "600 K": [0.15, 1.5, 14, 69], "900 K": [0.12, 1.2, 11, 59]}, "c": {"300 K": [0.013, 0.12, 0.85, 4.5], "600 K": [0.0091, 0.089, 0.79, 6.4], "900 K": [0.0079, 0.077, 0.74, 6.9]}}, "undoped_seebeck_coefficient_microvolt_per_K": {"600 K": -597, "900 K": -384}, "undoped_seebeck_coefficient_with_scattering_by_density_of_states_microvolt_per_K": {"600 K": -1006, "900 K": -662}, "undoped_seebeck_coefficient_by_axis_microvolt_per_K": {"a": {"600 K": -379, "900 K": -172}, "b": {"600 K": -887, "900 K": -599}, "c": {"600 K": 608, "900 K": 392}}, "undoped_conductivity_over_relaxation_time_1e18_per_ohm_m_s": {"600 K": 4.7e-05, "900 K": 0.0049}, "undoped_conductivity_over_relaxation_time_by_axis_1e18_per_ohm_m_s": {"a": {"600 K": 3.1e-05, "900 K": 0.0031}, "b": {"600 K": 9.3e-05, "900 K": 0.0098}, "c": {"600 K": 1.7e-05, "900 K": 0.0019}}, "undoped_carriers_of_each_sign_per_cm3": {"600 K": 530000000000000.0, "900 K": 7.3e+16}, "fermi_level_above_the_conduction_band_bottom_eV": {"300 K": [-0.07, -0.01, 0.09, 0.3], "600 K": [-0.21, -0.09, 0.05, 0.28], "900 K": [-0.38, -0.2, -0.01, 0.25]}, "conductivity_mass_in_electron_masses": {"300 K": [0.33, 0.34, 0.38, 0.91], "600 K": [0.42, 0.42, 0.47, 0.97], "900 K": [0.56, 0.56, 0.61, 1.1]}, "seebeck_mass_in_electron_masses": {"300 K": [0.78, 0.8, 0.84, 0.71], "600 K": [0.82, 0.83, 0.83, 0.85], "900 K": [0.87, 0.87, 0.88, 0.95]}, "highest_power_factor_over_relaxation_time_1e10_W_per_m_K2_s": {"300 K": 9.0, "600 K": 19, "900 K": 26}, "doping_at_that_power_factor_per_cm3": {"300 K": 6e+19, "600 K": 1e+20, "900 K": 2e+20}, "seebeck_coefficient_at_that_power_factor_microvolt_per_K": {"300 K": -140, "600 K": -167, "900 K": -173}, "gap_of_these_bands_eV": 1.29}, "ground_state": {"method": "r²SCAN+rVV10", "program": "dft", "energy_above_hull_meV_per_atom": 49, "magnetic_order": "none"}, "notes_on_the_results": {"notes": ["The bands are r²SCAN's, corrected by a fit to HSE06's own levels at 36 k-points. Near the edges the fit misses a point that is left out of it by about 5 meV, on average.", "The bands have a gap of 1.29 eV, against a gap of 0.92 eV in r²SCAN with spin–orbit coupling.", "The sums count the calculated bands' states within 1.2 eV of the band edges, with BoltzTraP2's limit on the Fermi function's argument (fd._FD_XMAX) set to 60. For the second set, our script finds the mean squared velocity at each energy in bins of 0.005 meV, on up to eight randomly shifted k-meshes.", "BoltzTraP2 interpolated the bands from 1,161 k-points that symmetry leaves distinct, and misses further points near the edges by about 1 meV. The crystal's lattice planes lie up to 13.2 Å apart, so each k-point near a band edge was put on a line of 16 across the zone, at right angles to those planes. As a check, the sums were repeated with lines of half as many, and with a Fourier series that is smoother from one line to the next, each time with other random shifts. That changes the given tables of Seebeck coefficients and conductivities by 2% or less, with a coefficient's size taken as at least 86 μV/K and at most 500.", "The undoped values hang on the gap, and the coefficient above all on the assumption that electrons and holes have the same relaxation time. At 600 and 900 K they hold only for a perfect crystal, since a real one's defects can outnumber so few carriers. At 300 K so few carriers cross the gap that they aren't given.", "The remaining notes are on the crystal's structure and ground state.", "Spin–orbit coupling narrows the gap in r²SCAN+rVV10 little, if at all. In our tests on such compounds of Pb, Bi or Po, that gap was typically 20 to 30% narrower than HSE06's, which may itself be too wide."]}, "run_times": {"this_property": ["r²SCAN single point, 2 runs (20 atoms): 10 s (20 k-points) and 21 s (84 k-points) on 4 vCPUs (AMD EPYC).", "r²SCAN single point with band energies, 3 runs (20 atoms, 20 k-points): from 8 s (bands at 26 k-points) to 15 s (bands at 68 k-points) on 16 vCPUs (AMD EPYC), summing to 31 s.", "r²SCAN single point with band energies (20 atoms, 20 k-points, bands at 7 k-points): 11 s on 4 vCPUs (AMD EPYC).", "r²SCAN+SOC single point with band energies, 11 runs (20 atoms, 20 k-points): from 13 s (bands at 2 k-points) to 57 s (bands at 52 k-points) on 16 vCPUs (AMD EPYC), summing to 7.5 min.", "Gaussian-process model of a hybrid's correction to the bands, 3 runs: 2 s each on 4 vCPUs (AMD EPYC), summing to 6 s.", "HSE06+SOC single point with band energies, 4 runs (20 atoms, 10 k-points, light settings): from 86 s (bands at 6 k-points) to 2.1 min (bands at 9 k-points) on 32 vCPUs (AMD EPYC), summing to 7.0 min.", "r²SCAN+SOC single point with band energies, 10 runs (20 atoms, 20 k-points): from 67 s (bands at 77 k-points) to 2.3 min (bands at 78 k-points) on 16 vCPUs (Intel Xeon), summing to 16 min.", "BoltzTraP2, band interpolation and Boltzmann transport, 3 runs (20 atoms, 15 bands): from 20 s (679 irreducible k-points) to 26 s (1,161 irreducible k-points) on 4 vCPUs (AMD EPYC), summing to 68 s.", "Together these used 10 vCPU-hours."]}}